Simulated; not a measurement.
{"formula": "Rh4Sn3Te", "space_group": "Pm", "property": "band gap", "method": {"name": "HSE06, without phonons or spin–orbit coupling, but for the values that name the coupling", "program": "dft", "known_error": "In our tests HSE06 closed several narrow gaps, of up to 0.3 eV, and an optical one of 0.75 eV. A zero can also be false where the real crystal has a lower symmetry."}, "notes": ["The calculation keeps the crystal's symmetry, so it could miss a gap that needs orbitals or charges to order, or atoms to pair."], "structure": {"cell": {"a": 5.848, "b": 3.893, "c": 6.553, "beta": 90.07}, "sites": [["Rh", "1a", 0, 0, 0], ["Rh", "1a", 0.4934, 0, 0.0922], ["Rh", "1b", 0.0126, 0.5, 0.5849], ["Rh", "1b", 0.5066, 0.5, 0.495], ["Sn", "1a", 0.3086, 0, 0.7084], ["Sn", "1a", 0.7958, 0, 0.3883], ["Sn", "1b", 0.7023, 0.5, 0.8783], ["Te", "1b", 0.1999, 0.5, 0.21]], "relaxed_in": "r²SCAN", "starting_structure": "a guess, made by putting other elements into another crystal's structure, and relaxing or resizing it with learned potentials"}, "values": {"band_gap_eV": 0.0, "band_gap_with_spin_orbit_eV": 0.0}, "ground_state": {"method": "r²SCAN", "program": "dft", "energy_above_hull_meV_per_atom": 0, "band_gap_eV": 0.0, "band_gap_with_spin_orbit_eV": 0.0, "magnetic_order": "none"}, "notes_on_the_results": {"notes": ["When HSE06 is made self-consistent with spin–orbit coupling, there is still no gap."]}, "run_times": {"this_property": ["HSE06 single point with band energies (8 atoms, 96 k-points, bands at 9 k-points): 3.4 min on 16 vCPUs (AMD EPYC).", "HSE06 single point (8 atoms, 96 k-points): 86 s on 16 vCPUs (AMD EPYC).", "r²SCAN+SOC single point with band energies (8 atoms, 180 k-points, with a search for the band edges): 5.6 min on 16 vCPUs (AMD EPYC).", "HSE06+SOC single point with band energies (8 atoms, 96 k-points, bands at 5 k-points): 10 min on 32 vCPUs (AMD EPYC).", "Together these used 8.2 vCPU-hours."]}}